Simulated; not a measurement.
{"material": "amorphous SiO₂/largely crystalline HfO₂ with an oxide layer of 75% Tl and 25% La", "family": "dipole layers between amorphous silica and largely crystalline hafnia", "design": {"dopant": "Tl", "codopant": "La", "share": 25}, "added_cations_1e14_per_cm2": {"La": 1.81, "Tl": 5.44}, "method": "Learned potentials made this structure. NEP89 quenched the two films, and PET-MAD relaxed them, and then, with every mass set to 25 u, melted the middle of the stack at 5000 K, held it at 3200 K for 4.5 ps, cooled it to 1400 K in 9 ps and then to 100 K, and relaxed it. r²SCAN at 500 eV (PAW, Γ point, dipole correction) then relaxed it for up to 12 steps, towards 0.12 eV/Å. Atoms tagged 0 stayed where the potentials put them, and those tagged 2 moved as one body. The undoped stacks' and crystalline oxides' values were calculated beforehand in the DFT code, with the same PAW files. A threshold shift is the vacuum step of a blank, which is the same stack with a layer of HfO₂, less this stack's.", "check_against_measurements": "This method missed its check: for six elements, differences between mean shifts were 0.32 V off, where 0.25 was allowed and predicting no change gives 0.44. That supports a large change's direction, and not its size. The other quantities are unchecked. No measured shift was compared for Tl.", "limits": "There is no silicon channel, gate metal or fixed charge, and the layer was put at the interface by hand. The potentials have no explicit long-range electrostatics. PET-MAD's energies favour large dipoles more than r²SCAN's do, so it probably exaggerates differences between layers. The slab's free faces can set its gap. The melt's height is fixed by an assumed volume for each oxide, which the added thickness mostly repeats.", "note": "This is one small glass. Its step scatters from glass to glass by 0.6 to 1.2 V, depending on the layer, so only the mean of many is a prediction. A state's shares are as the DFT code divides it among the atoms, and another division would give other shares.", "zero_of_the_shifts": "The blank only adds HfO₂ to HfO₂, which should shift nothing, yet its vacuum step lies 0.26 ± 0.05 V from that of the stack with no layer, for an unknown cause. So the zero of these shifts is unsure by about that much, and those from the blank were mostly more negative than the measured ones.", "threshold_shift_of_all_cells_V": {"mean": -1.09, "standard_error": 0.087, "cells": 125, "mean_from_the_stack_with_no_layer": -0.82}, "r2SCAN": {"vacuum_step_hafnia_less_silica_eV": -0.829, "slab_gap_eV": 3.228, "highest_filled_state_shares": {"O": 0.67, "Si": 0.01, "Hf": 0.03, "Tl": 0.28, "La": 0.01}, "lowest_empty_state_shares": {"O": 0.38, "Si": 0.02, "Hf": 0.05, "Tl": 0.52, "La": 0.02}, "threshold_shift_V": -0.537, "largest_force_left_eV_per_angstrom": 0.666, "dopants": {"La": {"effective_coordination_number": 5.23, "oxygen_bond_angstrom": 2.386, "share_of_its_oxygens_on_Si": 0.45, "share_of_its_oxygens_on_Hf": 0.64}, "Tl": {"effective_coordination_number": 3.38, "oxygen_bond_angstrom": 2.609, "share_of_its_oxygens_on_Si": 0.5, "share_of_its_oxygens_on_Hf": 0.56}}, "Si_O_Si_bridges": 43, "oxygens_on_one_Si": 10, "O_O_bonds": 0}, "structure_from_the_learned_potentials": {"cell_angstrom": [10.5, 10.5, 29.0], "elements": "O O O O O Si Si O Si Si Si Si O O O O O O Si O O O Si O Si Si O Si Si O O O O O O Si O O O O Si O O O O Si Si Si O O O Si Si Si O O O O O O O Si O O O Si O O Si Si O O Hf O O O Hf Hf O O O O Hf O O Hf O O Hf O Hf O O O Hf O O O O O Hf Hf O O O O O O O Hf O O O O O O O Hf Hf Hf Hf O O O O O Hf O O Hf Hf O O Hf Hf O O Hf Hf O Hf Hf O O O Tl La Tl Tl Tl Tl O Tl O O O La O", "tags": "00011101110100101100001110110011101000110001010010101100001001111000111112211211212111211122221112222112222221121112112221112222221211211211122111111111111111", "positions_angstrom": [[0.65, 7.372, 8.507], [7.923, 1.244, 8.736], [8.606, 9.774, 5.723], [1.354, 6.392, 10.919], [3.096, 0.334, 10.824], [7.758, 6.901, 9.89], [7.054, 9.508, 6.165], [6.46, 7.567, 10.547], [8.056, 2.81, 9.076], [5.042, 7.609, 11.361], [3.577, 5.791, 7.098], [4.353, 5.092, 16.614], [9.646, 9.429, 8.03], [1.666, 3.479, 5.171], [9.022, 7.908, 10.036], [0.365, 2.667, 7.269], [10.354, 4.428, 12.043], [5.065, 6.734, 12.674], [6.63, 6.561, 6.901], [2.725, 1.775, 6.792], [2.504, 6.864, 6.498], [7.392, 6.573, 8.345], [1.287, 1.752, 15.806], [0.71, 1.221, 11.304], [6.974, 2.058, 11.591], [6.426, 0.661, 8.473], [5.488, 0.303, 9.699], [8.903, 4.235, 11.288], [10.016, 9.482, 6.462], [9.395, 3.806, 5.398], [9.282, 3.297, 10.012], [8.194, 5.584, 10.768], [5.531, 5.45, 15.609], [0.58, 0.2, 6.279], [4.886, 9.224, 11.725], [1.262, 1.297, 7.282], [8.175, 3.65, 7.711], [7.003, 2.709, 5.472], [6.765, 2.866, 10.134], [3.885, 7.022, 10.345], [0.353, 3.848, 6.122], [1.536, 0.612, 8.711], [5.041, 6.431, 7.189], [5.445, 1.444, 11.951], [3.737, 4.37, 6.352], [1.514, 4.878, 15.069], [5.783, 1.675, 5.781], [3.136, 2.977, 5.787], [7.899, 3.372, 12.31], [4.432, 2.27, 5.054], [3.237, 8.26, 16.389], [7.929, 3.869, 6.124], [2.749, 5.894, 10.099], [1.529, 0.293, 10.312], [6.676, 9.743, 7.738], [6.801, 7.912, 5.996], [5.627, 1.62, 7.415], [6.175, 0.134, 5.339], [1.134, 3.275, 15.124], [0.434, 5.36, 6.739], [0.163, 8.031, 6.046], [10.293, 8.543, 9.247], [0.762, 9.321, 10.288], [1.355, 0.783, 14.545], [2.914, 5.082, 15.87], [0.928, 6.899, 6.952], [2.892, 5.455, 8.529], [7.207, 5.324, 6.014], [4.684, 0.218, 11.086], [1.376, 5.081, 11.931], [2.669, 4.49, 11.037], [1.886, 5.171, 13.457], [1.546, 10.315, 19.926], [1.508, 0.178, 21.933], [10.252, 8.283, 23.943], [1.38, 9.14, 18.259], [7.102, 8.115, 18.242], [3.255, 1.595, 22.417], [4.553, 3.625, 17.328], [10.294, 9.238, 20.291], [6.756, 0.225, 23.888], [8.957, 9.244, 18.145], [10.253, 6.843, 22.42], [3.422, 4.084, 19.837], [7.154, 9.022, 16.481], [8.619, 0.024, 19.871], [5.003, 7.958, 22.13], [3.269, 6.61, 20.298], [8.42, 5.227, 19.731], [2.913, 1.4, 20.171], [5.004, 9.431, 23.518], [8.515, 5.429, 21.934], [3.254, 0.225, 23.89], [8.501, 7.955, 22.132], [4.984, 5.426, 19.857], [5.134, 8.628, 18.447], [8.008, 0.877, 11.872], [6.75, 8.284, 23.946], [5.004, 2.709, 22.126], [6.756, 5.474, 23.889], [5.004, 4.18, 23.517], [3.258, 2.502, 18.493], [10.176, 4.103, 20.047], [10.257, 5.474, 23.893], [3.254, 5.476, 23.891], [3.255, 8.285, 23.944], [8.515, 0.178, 21.934], [1.506, 5.428, 21.934], [10.256, 0.223, 23.891], [10.108, 2.684, 18.523], [10.229, 6.562, 20.324], [8.505, 2.706, 22.131], [6.602, 4.199, 19.666], [1.462, 6.536, 18.389], [8.607, 6.671, 18.244], [1.504, 7.956, 22.133], [8.671, 3.967, 18.019], [1.539, 5.108, 19.81], [3.253, 6.846, 22.419], [6.752, 6.845, 22.42], [1.505, 9.43, 23.519], [0.37, 5.86, 15.534], [4.827, 1.073, 18.362], [1.455, 3.515, 18.349], [5.009, 0.182, 21.933], [10.256, 3.034, 23.941], [8.505, 9.429, 23.519], [6.753, 3.035, 23.942], [1.507, 2.706, 22.13], [1.507, 4.18, 23.518], [10.365, 7.835, 18.783], [3.257, 3.034, 23.943], [3.294, 9.337, 19.956], [3.168, 7.909, 18.278], [6.754, 1.596, 22.418], [8.562, 1.242, 18.284], [6.787, 1.234, 20.301], [8.508, 4.18, 23.518], [5.164, 10.255, 19.815], [7.135, 1.38, 15.999], [8.495, 0.079, 16.358], [10.256, 1.593, 22.417], [5.006, 5.431, 21.932], [4.411, 6.098, 17.936], [6.718, 6.654, 20.16], [4.596, 0.332, 15.67], [10.053, 1.492, 13.157], [8.572, 5.262, 15.655], [1.453, 8.436, 14.77], [7.877, 9.028, 12.918], [5.282, 7.827, 14.901], [10.406, 1.331, 20.113], [4.884, 4.438, 13.268], [9.19, 10.329, 14.54], [10.4, 1.58, 16.681], [2.508, 1.569, 16.856], [6.671, 2.573, 17.928], [7.021, 9.289, 19.865]]}, "structure_after_r2SCAN": {"cell_angstrom": [10.5, 10.5, 29.0], "elements": "O O O O O Si Si O Si Si Si Si O O O O O O Si O O O Si O Si Si O Si Si O O O O O O Si O O O O Si O O O O Si Si Si O O O Si Si Si O O O O O O O Si O O O Si O O Si Si O O Hf O O O Hf Hf O O O O Hf O O Hf O O Hf O Hf O O O Hf O O O O O Hf Hf O O O O O O O Hf O O O O O O O Hf Hf Hf Hf O O O O O Hf O O Hf Hf O O Hf Hf O O Hf Hf O Hf Hf O O O Tl La Tl Tl Tl Tl O Tl O O O La O", "tags": "00011101110100101100001110110011101000110001010010101100001001111000111112211211212111211122221112222112222221121112112221112222221211211211122111111111111111", "positions_angstrom": [[0.65, 7.372, 8.507], [7.923, 1.244, 8.736], [8.606, 9.774, 5.723], [1.252, 6.447, 10.736], [3.028, 0.404, 10.828], [7.715, 6.984, 9.878], [7.054, 9.508, 6.165], [6.417, 7.633, 10.543], [8.019, 2.816, 9.067], [5.03, 7.699, 11.392], [3.577, 5.791, 7.098], [3.747, 6.405, 16.602], [9.646, 9.429, 8.03], [1.666, 3.479, 5.171], [8.995, 7.953, 10.027], [0.365, 2.667, 7.269], [10.255, 4.511, 12.016], [5.098, 7.01, 12.818], [6.63, 6.561, 6.901], [2.725, 1.775, 6.792], [2.504, 6.864, 6.498], [7.392, 6.573, 8.345], [0.57, 2.943, 16.039], [0.626, 1.243, 11.285], [6.846, 2.169, 11.538], [6.426, 0.661, 8.473], [5.452, 0.353, 9.682], [8.802, 4.322, 11.257], [10.016, 9.482, 6.462], [9.395, 3.806, 5.398], [9.213, 3.333, 10.032], [8.116, 5.662, 10.744], [5.19, 6.405, 15.921], [0.58, 0.2, 6.279], [4.835, 9.328, 11.681], [1.262, 1.297, 7.282], [8.175, 3.65, 7.711], [7.003, 2.709, 5.472], [6.688, 2.926, 10.054], [3.867, 7.006, 10.44], [0.353, 3.848, 6.122], [1.536, 0.612, 8.711], [5.041, 6.431, 7.189], [5.319, 1.58, 11.901], [3.737, 4.37, 6.352], [1.176, 5.951, 14.95], [5.783, 1.675, 5.781], [3.136, 2.977, 5.787], [7.773, 3.47, 12.258], [4.432, 2.27, 5.054], [2.393, 9.505, 16.339], [7.929, 3.869, 6.124], [2.715, 5.914, 10.1], [1.468, 0.318, 10.313], [6.676, 9.743, 7.738], [6.801, 7.912, 5.996], [5.627, 1.62, 7.415], [6.175, 0.134, 5.339], [0.962, 4.478, 15.603], [0.434, 5.36, 6.739], [0.163, 8.031, 6.046], [10.29, 8.542, 9.247], [0.752, 9.331, 10.28], [0.876, 2.017, 14.774], [2.564, 6.637, 15.525], [0.928, 6.899, 6.952], [2.892, 5.455, 8.529], [7.207, 5.324, 6.014], [4.614, 0.319, 11.048], [1.23, 5.275, 11.883], [2.578, 4.595, 11.151], [1.596, 5.7, 13.362], [0.684, 11.742, 19.774], [0.652, 1.55, 21.85], [9.396, 9.655, 23.86], [0.523, 10.432, 18.194], [6.191, 9.476, 18.161], [2.399, 2.966, 22.333], [3.549, 4.931, 17.242], [9.446, 10.655, 20.198], [5.9, 1.597, 23.804], [8.045, 10.614, 18.08], [9.397, 8.215, 22.336], [2.558, 5.463, 19.833], [6.242, 10.348, 16.367], [7.695, 1.446, 19.784], [4.148, 9.33, 22.046], [2.426, 8.003, 20.166], [7.534, 6.578, 19.612], [2.194, 2.734, 20.203], [4.148, 10.803, 23.434], [7.659, 6.801, 21.85], [2.398, 1.597, 23.806], [7.645, 9.327, 22.048], [4.15, 6.752, 19.803], [4.237, 10.084, 18.33], [7.862, 0.974, 11.78], [5.894, 9.656, 23.862], [4.148, 4.081, 22.042], [5.9, 6.846, 23.805], [4.149, 5.552, 23.433], [2.439, 3.852, 18.551], [9.264, 5.464, 19.951], [9.401, 6.846, 23.81], [2.399, 6.848, 23.808], [2.399, 9.657, 23.86], [7.66, 1.55, 21.85], [0.651, 6.8, 21.85], [9.401, 1.595, 23.808], [9.246, 4.046, 18.425], [9.379, 7.923, 20.248], [7.649, 4.078, 22.048], [5.733, 5.553, 19.405], [0.563, 7.861, 18.284], [7.736, 8.051, 18.169], [0.648, 9.328, 22.049], [7.877, 5.372, 17.844], [0.647, 6.47, 19.734], [2.397, 8.217, 22.335], [5.896, 8.217, 22.336], [0.649, 10.802, 23.435], [-0.04, 6.96, 15.092], [4.084, 2.541, 18.288], [0.612, 4.869, 18.354], [4.153, 1.554, 21.849], [9.4, 4.406, 23.857], [7.649, 10.801, 23.435], [5.897, 4.407, 23.859], [0.651, 4.078, 22.046], [0.651, 5.552, 23.435], [9.477, 9.228, 18.749], [2.401, 4.406, 23.859], [2.416, 10.734, 19.848], [2.296, 9.247, 18.287], [5.898, 2.968, 22.334], [7.642, 2.641, 18.157], [5.951, 2.586, 20.263], [7.652, 5.552, 23.434], [4.307, 11.699, 19.738], [6.522, 2.754, 15.649], [7.685, 1.344, 16.275], [9.4, 2.965, 22.333], [4.15, 6.802, 21.848], [3.694, 7.463, 17.861], [5.855, 8.004, 20.09], [3.614, 1.274, 15.8], [9.864, 1.752, 13.05], [8.032, 6.694, 15.624], [0.851, 9.3, 14.654], [7.614, 9.505, 13.25], [4.609, 8.728, 14.663], [9.529, 2.72, 20.013], [4.698, 4.824, 13.632], [8.686, 11.143, 14.7], [9.532, 2.945, 16.548], [1.398, 2.509, 17.406], [5.851, 4.066, 17.409], [6.132, 10.659, 19.77]]}, "run_times": ["melt and quench of 2 cells with the learned potential PET-MAD, 64 runs (158 atoms): 2,806 to 4,915 s each on 4 vCPUs (AMD EPYC, Intel Xeon).", "r²SCAN relaxation, 125 runs (158 atoms): 82 to 870 s each on 16 vCPUs (AMD EPYC, Intel Xeon).", "HSE06 single point, 4 runs (158 atoms): 416 to 994 s each on 16 vCPUs (AMD EPYC, Intel Xeon)."]}